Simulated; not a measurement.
{"formula": "MgNiP2O7", "space_group": "P-1", "property": "phonon spectrum", "method": {"name": "harmonic phonons by finite displacements in r²SCAN+U", "program": "The DFT code for the forces and phonopy 4.13 for the interpolation, with our own scripts for the force constants and sums", "known_error": "In our tests of r²SCAN on magnetic insulators, mostly with a U, the highest optical frequency at Γ, without any longitudinal shift, was typically 1% from the measured one and at worst 35% (17 crystals), and the entropy, which lacks the spins' part, up to 22% too low (4)."}, "notes": ["The force constants are from frozen waves at 8 distinct wavevectors, on a superlattice that is at least 10 Å across.", "The LO–TO splitting is from Born charges and ε∞ found by perturbation theory with PBEsol+U, on the crystal as relaxed in PBEsol+U, with a U of 6.2 eV on Ni, so the longitudinal modes and the highest frequency are less sure than the rest.", "The optical frequencies at Γ are without the shift of the longitudinal modes.", "The sums over the modes are given whether or not the crystal survives to each temperature, and leave out anharmonicity, thermal expansion and the spins' part.", "An instability between the calculated wavevectors could be missed, as could a weak one to a uniform strain.", "The Debye temperature is that of a Debye spectrum with the same mean frequency, and can lie far from the usual one, which rests on the sound waves.", "The dispersion's lines are in the reciprocal axes of the conventional cell, and run from Γ up to the wave that doubles the primitive cell. A point with * is interpolated, which is least sure for the lowest branches, and can make a real mode imaginary. At ζ = 0 the longitudinal modes have their shift for that direction.", "Wavevectors q are in the reciprocal axes of the conventional cell.", "The remaining notes are on the crystal's structure and ground state.", "In our tests on oxides of divalent Mn or Ni, the gap in r²SCAN with a U was mostly too narrow, by up to 1.8 eV.", "r²SCAN+U can choose the wrong magnetic order, or give one to a crystal that really has none."], "structure": {"cell": {"a": 5.445, "b": 6.357, "c": 7.289, "alpha": 82.38, "beta": 87.24, "gamma": 71.73}, "sites": [["Mg", "2i", 0.1711, 0.3433, 0.3471], ["Ni", "2i", 0.2419, 0.836, 0.7997], ["P", "2i", 0.2659, 0.8039, 0.3869], ["P", "2i", 0.3126, 0.3131, 0.9065], ["O", "2i", 0.1031, 0.649, 0.431], ["O", "2i", 0.1087, 0.0459, 0.3268], ["O", "2i", 0.1433, 0.5466, 0.8293], ["O", "2i", 0.2009, 0.1301, 0.8843], ["O", "2i", 0.3977, 0.31, 0.1039], ["O", "2i", 0.4236, 0.7215, 0.2087], ["O", "2i", 0.447, 0.7862, 0.5465]], "relaxed_in": "r²SCAN+U (U = 2.4 eV on Ni)", "starting_structure": "a calculated one from the Alexandria database"}, "values": {"has_imaginary_modes": false, "highest_frequency_cm-1": 1251, "optical_frequencies_at_gamma_cm-1": [79, 117, 136, 139, 166, 175, 178, 185, 187, 197, 208, 219, 221, 225, 252, 256, 261, 273, 277, 302, 303, 307, 323, 324, 334, 355, 371, 385, 398, 407, 411, 426, 429, 441, 453, 480, 495, 526, 532, 543, 556, 565, 573, 580, 588, 591, 607, 725, 730, 948, 955, 1046, 1047, 1060, 1060, 1082, 1089, 1104, 1109, 1138, 1147, 1164, 1174], "highest_longitudinal_frequency_at_gamma_cm-1": 1251, "frequencies_at_zone_boundary_cm-1": {"q = (0, 0, 1/2)": [75, 84, 92, 102, 132, 138, 140, 152, 169, 172, 179, 191, 197, 207, 217, 217, 221, 243, 252, 255, 267, 280, 308, 308, 314, 321, 330, 351, 372, 375, 382, 384, 403, 420, 428, 432, 451, 470, 477, 497, 528, 533, 552, 565, 567, 571, 579, 592, 602, 609, 726, 729, 967, 970, 1038, 1039, 1071, 1079, 1082, 1094, 1115, 1134, 1148, 1162, 1168, 1193], "q = (1/2, 1/2, 0)": [76, 101, 114, 128, 137, 152, 156, 164, 169, 180, 194, 201, 206, 211, 233, 236, 248, 248, 256, 262, 269, 281, 283, 285, 312, 315, 334, 339, 351, 370, 375, 376, 397, 403, 423, 436, 455, 455, 482, 488, 518, 531, 550, 558, 562, 571, 577, 579, 620, 622, 734, 739, 950, 954, 1046, 1050, 1061, 1068, 1085, 1092, 1096, 1118, 1123, 1167, 1195, 1221], "q = (1/2, 0, 0)": [86, 102, 108, 110, 136, 138, 143, 154, 162, 175, 178, 191, 194, 194, 206, 213, 218, 238, 245, 265, 267, 283, 295, 300, 312, 317, 331, 338, 365, 373, 388, 399, 409, 412, 430, 447, 455, 456, 478, 478, 519, 526, 540, 546, 559, 574, 593, 595, 608, 621, 726, 746, 964, 967, 1039, 1041, 1077, 1081, 1090, 1095, 1116, 1126, 1127, 1158, 1166, 1185], "q = (1/2, 0, 1/2)": [88, 105, 108, 117, 125, 141, 145, 155, 167, 174, 176, 178, 187, 200, 218, 224, 225, 232, 241, 264, 267, 283, 292, 308, 319, 320, 323, 333, 364, 376, 392, 398, 410, 411, 438, 439, 455, 460, 476, 476, 515, 521, 552, 555, 568, 569, 576, 579, 609, 610, 734, 745, 977, 998, 1032, 1032, 1054, 1061, 1097, 1108, 1115, 1118, 1135, 1153, 1170, 1188], "q = (0, 1/2, 0)": [89, 89, 98, 121, 127, 129, 157, 161, 173, 173, 198, 202, 204, 215, 220, 227, 237, 246, 264, 267, 274, 284, 298, 299, 303, 334, 336, 338, 341, 362, 384, 384, 397, 410, 431, 438, 440, 442, 484, 485, 523, 530, 544, 556, 578, 585, 587, 592, 600, 606, 728, 730, 960, 964, 1043, 1046, 1066, 1071, 1073, 1085, 1094, 1104, 1137, 1162, 1215, 1238], "q = (1/2, 1/2, 1/2)": [90, 94, 124, 127, 144, 146, 155, 159, 177, 183, 189, 200, 205, 223, 230, 230, 247, 250, 252, 260, 269, 281, 285, 294, 310, 316, 329, 344, 352, 362, 367, 388, 401, 409, 438, 440, 450, 459, 482, 485, 519, 521, 530, 554, 563, 571, 576, 578, 618, 623, 730, 746, 962, 967, 1033, 1038, 1070, 1077, 1087, 1096, 1101, 1107, 1112, 1168, 1192, 1222], "q = (0, 1/2, 1/2)": [98, 99, 122, 129, 133, 151, 152, 162, 168, 181, 197, 205, 213, 217, 221, 229, 230, 243, 252, 254, 276, 280, 292, 300, 309, 326, 329, 334, 350, 354, 382, 388, 403, 419, 422, 442, 446, 466, 476, 494, 526, 529, 538, 542, 567, 575, 592, 598, 601, 616, 721, 735, 973, 985, 1034, 1043, 1055, 1059, 1085, 1088, 1091, 1116, 1121, 1163, 1226, 1227]}, "dispersion_cm-1": {"(ζ, 0, 0)": {"ζ = 0": [0, 0, 0, 79, 117, 136, 140, 167, 175, 179, 185, 188, 197, 208, 220, 225, 225, 252, 256, 261, 273, 284, 302, 303, 311, 324, 334, 342, 358, 371, 387, 398, 407, 411, 426, 430, 449, 453, 480, 495, 532, 532, 546, 565, 573, 575, 584, 591, 607, 626, 728, 730, 955, 963, 1047, 1052, 1060, 1079, 1089, 1104, 1108, 1136, 1147, 1153, 1164, 1183], "ζ = 1/4*": [59, 66, 91, 109, 125, 128, 152, 159, 164, 173, 178, 190, 191, 197, 212, 212, 227, 236, 252, 264, 276, 285, 294, 302, 315, 320, 332, 342, 365, 375, 389, 394, 406, 414, 426, 439, 450, 457, 478, 486, 523, 529, 540, 566, 567, 575, 585, 588, 606, 625, 728, 739, 960, 965, 1044, 1045, 1066, 1082, 1090, 1099, 1112, 1134, 1135, 1157, 1164, 1184], "ζ = 1/2": [86, 102, 108, 110, 136, 138, 143, 154, 162, 175, 178, 191, 194, 194, 206, 213, 218, 238, 245, 265, 267, 283, 295, 300, 312, 317, 331, 338, 365, 373, 388, 399, 409, 412, 430, 447, 455, 456, 478, 478, 519, 526, 540, 546, 559, 574, 593, 595, 608, 621, 726, 746, 964, 967, 1039, 1041, 1077, 1081, 1090, 1095, 1116, 1126, 1127, 1158, 1166, 1185]}, "(0, ζ, 0)": {"ζ = 0": [0, 0, 0, 79, 117, 136, 140, 166, 175, 179, 185, 187, 197, 208, 219, 221, 225, 252, 256, 263, 273, 277, 302, 303, 322, 324, 334, 345, 356, 371, 392, 398, 407, 419, 426, 436, 446, 453, 480, 495, 527, 532, 545, 565, 573, 573, 583, 591, 593, 607, 725, 730, 954, 955, 1047, 1052, 1060, 1066, 1084, 1089, 1104, 1135, 1147, 1153, 1164, 1240], "ζ = 1/4*": [52, 64, 86, 107, 127, 130, 146, 165, 174, 185, 187, 193, 197, 205, 207, 224, 236, 243, 267, 268, 277, 279, 295, 305, 310, 321, 330, 342, 362, 373, 382, 391, 405, 414, 429, 436, 439, 454, 478, 490, 523, 536, 539, 564, 571, 581, 586, 594, 597, 605, 727, 730, 957, 960, 1045, 1049, 1063, 1067, 1082, 1087, 1098, 1114, 1141, 1157, 1195, 1240], "ζ = 1/2": [89, 89, 98, 121, 127, 129, 157, 161, 173, 173, 198, 202, 204, 215, 220, 227, 237, 246, 264, 267, 274, 284, 298, 299, 303, 334, 336, 338, 341, 362, 384, 384, 397, 410, 431, 438, 440, 442, 484, 485, 523, 530, 544, 556, 578, 585, 587, 592, 600, 606, 728, 730, 960, 964, 1043, 1046, 1066, 1071, 1073, 1085, 1094, 1104, 1137, 1162, 1215, 1238]}, "(0, 0, ζ)": {"ζ = 0": [0, 0, 0, 79, 117, 136, 140, 167, 175, 178, 185, 189, 197, 208, 219, 225, 227, 252, 256, 261, 273, 293, 302, 306, 310, 324, 334, 338, 371, 375, 385, 398, 407, 412, 426, 435, 443, 453, 480, 495, 532, 536, 543, 565, 573, 576, 584, 591, 598, 607, 726, 730, 955, 971, 1047, 1051, 1060, 1067, 1089, 1104, 1109, 1134, 1147, 1162, 1164, 1191], "ζ = 1/4*": [41, 54, 82, 96, 109, 132, 147, 163, 169, 177, 181, 192, 195, 205, 215, 219, 237, 239, 252, 270, 277, 282, 294, 309, 315, 321, 329, 347, 370, 374, 384, 394, 405, 415, 429, 433, 446, 462, 479, 496, 529, 535, 548, 565, 569, 574, 583, 592, 600, 608, 726, 730, 960, 971, 1042, 1044, 1066, 1073, 1086, 1099, 1113, 1134, 1148, 1163, 1165, 1192], "ζ = 1/2": [75, 84, 92, 102, 132, 138, 140, 152, 169, 172, 179, 191, 197, 207, 217, 217, 221, 243, 252, 255, 267, 280, 308, 308, 314, 321, 330, 351, 372, 375, 382, 384, 403, 420, 428, 432, 451, 470, 477, 497, 528, 533, 552, 565, 567, 571, 579, 592, 602, 609, 726, 729, 967, 970, 1038, 1039, 1071, 1079, 1082, 1094, 1115, 1134, 1148, 1162, 1168, 1193]}}, "density_of_states": {"bin_width_cm-1": 100, "percent_of_modes": [3, 16, 16, 14, 11, 12, 3, 3, 0, 3, 9, 7, 1]}, "mean_frequency_cm-1": 507, "mean_frequency_by_element_cm-1": {"Mg": 311, "Ni": 209, "P": 652, "O": 536}, "debye_temperature_of_the_mean_frequency_K": 972, "widest_gap_cm-1": 202, "branch_groups": [{"branches": 40, "range_cm-1": [0, 497], "kinetic_energy_percent": {"O": 60, "Ni": 15, "Mg": 14, "P": 11}}, {"branches": 10, "range_cm-1": [515, 643], "kinetic_energy_percent": {"O": 72, "P": 24}}, {"branches": 2, "range_cm-1": [721, 746], "kinetic_energy_percent": {"P": 55, "O": 44}}, {"branches": 2, "range_cm-1": [948, 1006], "kinetic_energy_percent": {"O": 85, "P": 15}}, {"branches": 12, "range_cm-1": [1029, 1251], "kinetic_energy_percent": {"O": 68, "P": 32}}], "zero_point_energy_meV_per_atom": 94.2, "vibrational_free_energy_meV_per_atom": {"50 K": 94, "100 K": 93, "200 K": 87, "298 K": 75, "600 K": 6, "1000 K": -136}, "vibrational_entropy_J_per_K_mol_atoms": {"50 K": 0.6, "100 K": 3.1, "200 K": 9.2, "298 K": 14.8, "600 K": 28.1, "1000 K": 39.6}, "isochoric_heat_capacity_J_per_K_mol_atoms": {"50 K": 1.7, "100 K": 5.8, "200 K": 12.2, "298 K": 16.0, "600 K": 21.4, "1000 K": 23.5}, "isochoric_specific_heat_at_298_K_J_per_g_K": 0.686, "mean_on_site_force_constant_N_per_m": {"Mg": 156, "Ni": 189, "P": 1029, "O": 378}, "rms_displacement_along_one_axis_at_298_K_Å": {"Mg": 0.076, "Ni": 0.076, "P": 0.063, "O": 0.087}, "rms_displacement_along_one_axis_at_0_K_Å": {"Mg": 0.051, "Ni": 0.042, "P": 0.038, "O": 0.056}, "rms_displacement_by_axis_at_298_K_Å": {"Mg": {"a": 0.076, "b": 0.07, "c": 0.08}, "Ni": {"a": 0.074, "b": 0.069, "c": 0.084}, "P": {"a": 0.067, "b": 0.06, "c": 0.063}, "O": {"a": 0.087, "b": 0.085, "c": 0.088}}}, "ground_state": {"method": "r²SCAN+U", "program": "dft", "energy_above_hull_meV_per_atom": 4, "magnetic_order": "antiferromagnetic"}, "notes_on_the_results": {"notes": ["The zone's boundary is listed only where a wave doubles the cell. The softest mode there has 46% of its kinetic energy on O, 22% on P, 20% on Ni and 12% on Mg, and moves the atoms mostly along b.", "The forces are those of its calculated antiferromagnetic order at 0 K."]}, "run_times": {"this_property": ["r²SCAN+U single point, 298 runs (spin-polarised): from 14 s (44 atoms, 32 k-points) to 2.7 min (88 atoms, 16 k-points) on 16 vCPUs, summing to 4.6 h.", "PBEsol+U single point, 2 runs (44 atoms, spin-polarised): 19 s (20 k-points) and 67 s (84 k-points) on 16 vCPUs (Intel Xeon).", "PBEsol+U relaxation (44 atoms, 20 k-points, spin-polarised, 7 steps): 13 s on 16 vCPUs (AMD EPYC).", "PBEsol+U single point with band energies, 3 runs (44 atoms, 84 k-points, spin-polarised): from 21 s (bands at 15 k-points) to 93 s (bands at 68 k-points) on 16 vCPUs, summing to 2.4 min.", "PBEsol+U DFPT permittivity and Born charges with their ground state (44 atoms, 20 k-points, further k-points of its own for the field's response, spin-polarised): 4.4 min on 16 vCPUs (Intel Xeon).", "phonopy, phonon spectrum and thermal properties from given force constants (22 atoms): 13 s on 4 vCPUs (AMD EPYC).", "phonopy, phonon density of states from given force constants (22 atoms): 6 s on 4 vCPUs (AMD EPYC).", "phonopy, phonon dispersion from given force constants (22 atoms): 1 s on 4 vCPUs (AMD EPYC).", "Together these used 75 vCPU-hours."]}}